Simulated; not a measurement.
{"formula": "AuGeS", "space_group": "Pmn2_1", "property": "lattice thermal conductivity", "of": {"temperature_K": 300}, "method": {"name": "the phonons' Boltzmann equation with three-phonon, four-phonon and isotope scattering but none by electrons, and wave-like tunnelling between branches, on forces from r²SCAN", "program": "The DFT code, phono3py 4.13 and FourPhonon 1.3, with our own scripts for the force constants", "known_error": "In our test on six metals, against the lattice's part in published calculations that have the electrons' scattering, three came within 15% and three were about 2 to 4 times too high, and four carbides and nitrides that we checked for their high values were 4 to 9 times too high."}, "notes": ["The crystal is taken as perfectly ordered, and any mixing of its elements on one kind of site, as in a solid solution, would usually lower the conductivity, and greatly if their masses differ widely.", "The conductivity is a mean over directions, for the perfect lattice as it is at 0 K, whether or not that survives to this temperature.", "The force constants were fitted to the forces in 244 randomly displaced supercells, without the long-range forces of Born charges, which need a gap.", "In r²SCAN the crystal has no gap, or one of under 0.1 eV. Heat that electrons carry, which is most of a good metal's, is left out, and so is their scattering of phonons. In our test, InAs, InSb and black phosphorus, whose calculated gaps are under 0.1 eV, came within 13% of their measured conductivities. Cu, TiC and θ-TaN came within 15% of the lattice's part in published calculations that have that scattering, but W was 4 times as high. Al was about 2 to 3.5 times as high as published even without it. TiN, HfN, TaC and NbC, which were checked for their high values, were 4 to 9 times as high as published lattice parts.", "The strongest bonds set the cubic forces' share, which says little of a loosely held atom.", "The carriers' medians are weighted by the heat that each mode carries, and that of the free path needn't be the product of the other two. These medians follow whichever modes still carry the heat, so more scattering can raise them.", "Branches are counted from the lowest at each wavevector.", "The phonons' mesh has 2,145 wavevectors, and a listed mode's share of the heat is that of all its equivalent wavevectors together. The modes nearest Γ also stand for the longer waves that the mesh misses, so their shares, and those of the lowest frequencies, depend on the mesh.", "Tunnelling between branches is in the conductivity, and is left out of the shares of the heat and of the medians.", "The heat capacity and the diffusivity too are the vibrations' alone.", "The supercells' electrons are smeared by 0.2 eV, which weakens any anomaly that comes from the Fermi surface.", "Wavevectors q are in the reciprocal axes of the conventional cell.", "The values leave out spin–orbit coupling."], "structure": {"cell": {"a": 3.937, "b": 5.08, "c": 6.068}, "sites": [["Au", "2a", 0, 0.236, 0], ["Ge", "2a", 0, 0.0608, 0.3904], ["S", "2a", 0, 0.4282, 0.6104]], "relaxed_in": "r²SCAN", "starting_structure": "a calculated one from the Alexandria database"}, "values": {"conductivity_W_per_m_K": 3.2, "conductivity_by_axis_W_per_m_K": {"a": 3.4, "b": 2.4, "c": 3.8}, "isotopically_pure_conductivity_W_per_m_K": 3.2, "conductivity_in_100_nm_grains_W_per_m_K": 2.3, "conductivity_by_axis_within_one_100_nm_grain_W_per_m_K": {"a": 2.5, "b": 1.8, "c": 2.6}, "frequency_below_which_heat_is_carried_in_100_nm_grains_cm-1": {"50%": 51, "90%": 146}, "percent_of_heat_by_the_lowest_three_branches_in_100_nm_grains": 68, "lattice_thermal_diffusivity_mm2_per_s": 1.7, "isochoric_heat_capacity_MJ_per_m3_K": 1.93, "heat_carriers": {"median_free_path_nm": 19, "median_speed_km_per_s": 1.6, "median_lifetime_ps": 11, "percent_of_heat_capacity_that_carries_half_the_heat": 2.3}, "frequency_below_which_heat_is_carried_cm-1": {"50%": 42, "90%": 129}, "percent_of_heat_by_frequency_cm-1": {"0 to 20": 18, "20 to 40": 29, "40 to 60": 26, "60 to 80": 11, "80 to 100": 6, "100 to 120": 0, "120 to 140": 3, "140 to 160": 2, "160 to 180": 2, "over 180": 4}, "percent_of_heat_by_branch": {"1": 24, "2": 28, "3": 24, "4": 5, "5": 5, "6": 2, "7 to 18": 11}, "modes_that_carry_the_most_heat": [{"branch": 1, "at": "q = (0, 0, 1/11)", "equivalent_wavevectors": 2, "frequency_cm-1": 8, "speed_km_per_s": 1.6, "lifetime_ps": 610, "percent_of_heat": 3.0}, {"branch": 3, "at": "q = (1/15, 0, 1/11)", "equivalent_wavevectors": 4, "frequency_cm-1": 28, "speed_km_per_s": 3.6, "lifetime_ps": 62, "percent_of_heat": 2.7}, {"branch": 3, "at": "q = (0, 0, 1/11)", "equivalent_wavevectors": 2, "frequency_cm-1": 21, "speed_km_per_s": 4.0, "lifetime_ps": 67, "percent_of_heat": 2.0}, {"branch": 2, "at": "q = (1/15, 0, 0)", "equivalent_wavevectors": 2, "frequency_cm-1": 9, "speed_km_per_s": 1.6, "lifetime_ps": 350, "percent_of_heat": 2.0}, {"branch": 3, "at": "q = (0, 1/13, 0)", "equivalent_wavevectors": 2, "frequency_cm-1": 19, "speed_km_per_s": 3.6, "lifetime_ps": 81, "percent_of_heat": 2.0}, {"branch": 3, "at": "q = (0, 1/13, 1/11)", "equivalent_wavevectors": 4, "frequency_cm-1": 27, "speed_km_per_s": 3.8, "lifetime_ps": 39, "percent_of_heat": 1.8}, {"branch": 3, "at": "q = (1/15, 0, 0)", "equivalent_wavevectors": 2, "frequency_cm-1": 20, "speed_km_per_s": 3.4, "lifetime_ps": 65, "percent_of_heat": 1.7}, {"branch": 3, "at": "q = (1/15, 1/13, 1/11)", "equivalent_wavevectors": 8, "frequency_cm-1": 33, "speed_km_per_s": 3.5, "lifetime_ps": 20, "percent_of_heat": 1.4}], "heat_capacity_weighted_anharmonic_linewidth_percent_of_frequency": 2.2, "cubic_forces_at_classical_thermal_displacements_percent_of_harmonic": 21, "four_phonon_percent_of_heat_carrying_phonons_scattering": 9, "tunnelling_percent_of_conductivity": 2}, "ground_state": {"method": "r²SCAN", "program": "dft", "energy_above_hull_meV_per_atom": 69, "magnetic_order": "none"}, "notes_on_the_results": {"notes": ["The conductivity would be 10% higher without four-phonon scattering, and 3% lower in the relaxation-time approximation.", "Our own correction for the longest sound waves, which phono3py's mesh samples poorly, gives 9% of the conductivity.", "The grains' walls are taken to scatter every phonon. The conductivity in grains includes 0.08 W/(m K) of tunnelling, which was calculated again with the walls' scattering added to the modes' widths. The values by axis within one grain include tunnelling.", "By the fitted force constants, the lowest optical mode at Γ is 64 cm⁻¹, moving the atoms mostly along a, with 82% of its kinetic energy on Au and 17% on Ge; and the lowest mode of the waves that double the cell, at q = (0, 1/2, 0), is 34 cm⁻¹, moving the atoms mostly along a, with 71% of its kinetic energy on Au and 29% on Ge. Under 40 cm⁻¹ the fit can be off by tens of cm⁻¹, and can hide a weak instability. A mode can be low because its atoms are heavy, so these shares needn't show which atom is held most loosely.", "A separate calculation of its harmonic spectrum, by frozen waves, found no imaginary mode at its own wavevectors."]}, "run_times": {"this_property": ["Drawing of randomly displaced supercells: 2 s on 4 vCPUs (AMD EPYC).", "r²SCAN single point, 248 runs: from 6 s (18 atoms, 48 k-points) to 43 s (30 atoms, 80 k-points) on 16 vCPUs, summing to 63 min.", "phono3py and FourPhonon, phonon Boltzmann transport with three-phonon scattering and randomly sampled four-phonon processes, after a fit of force constants to given forces (6 atoms, 2,145 three-phonon q-points): 4.8 min on 16 vCPUs (AMD EPYC).", "Together these used 18 vCPU-hours."]}}